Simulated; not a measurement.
{"formula": "IrAgZn6", "space_group": "Pmm2", "property": "plasma frequency and Fermi velocity", "method": {"name": "r²SCAN", "program": "The DFT code and BoltzTraP2 26.3.1", "known_error": "In our tests on 28 metals, its plasma frequencies missed the measured ones by 13% in the median and were mostly too high, most of all in the magnets Fe and FeSn, at 1.7 and 2.6 times the measured."}, "notes": ["BoltzTraP2 interpolated the bands from 300 irreducible k-points. The sums over the Fermi surface are at 300 K, without spin–orbit coupling. The plasma frequency is Drude's, unscreened. All electrons are taken to have one mean free path λ, which isn't calculated. Correlations that make electrons heavier are left out."], "values": {"plasma_frequency_eV": 5.92, "rms_fermi_velocity_1e5_m_per_s": 8.23, "resistivity_times_mean_free_path_1e-16_ohm_m2": 12.3, "lowest_plasma_frequency_eV": 4.23, "highest_plasma_frequency_eV": 7.73, "resistivity_times_mean_free_path_along_best_axis_1e-16_ohm_m2": 7.64, "resistivity_times_mean_free_path_along_worst_axis_1e-16_ohm_m2": 22.1}, "structure": {"cell": {"a": 4.342, "b": 5.371, "c": 4.857}, "sites": [["Ir", "1a", 0, 0, 0], ["Ag", "1d", 0.5, 0.5, 0.3271], ["Zn", "1b", 0, 0.5, -0.0027], ["Zn", "1c", 0.5, 0, 0.3046], ["Zn", "2g", 0, 0.2367, 0.5042], ["Zn", "2h", 0.5, 0.2462, 0.8251]], "relaxed_in": "r²SCAN", "starting_structure": "a calculated one from the Open Quantum Materials Database"}, "ground_state": {"method": "r²SCAN", "program": "dft", "energy_above_hull_meV_per_atom": 49, "magnetic_order": "none"}, "notes_on_the_results": {"notes": ["The plasma frequency is 7.73 eV along a, 5.24 along c and 4.23 along b, with a root mean square of 5.92. On their own k-mesh, these sums have 0.28 states per eV and atom at the Fermi level.", "The resistivity times λ is 7.64 × 10⁻¹⁶ Ω m² along a, 14.7 along c and 22.1 along b, with a harmonic mean of 12.3."]}, "run_times": {"this_property": ["r²SCAN single point with band energies (8 atoms, 420 k-points, bands at 128 k-points): 26 s on 4 vCPUs (AMD EPYC).", "r²SCAN single point with band energies, 2 runs (8 atoms, 420 k-points): 18 s (bands at 300 k-points) and 22 s (bands at 320 k-points) on 16 vCPUs (AMD EPYC).", "BoltzTraP2, band interpolation and Boltzmann transport, 2 runs (8 atoms, 4 bands): 10 s (300 irreducible k-points) and 15 s (128 irreducible k-points) on 4 vCPUs (AMD EPYC).", "Together these used 14 vCPU-minutes."]}}